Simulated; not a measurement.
{"material": "amorphous Al₅₇Si₃₆Ca₇ oxide", "nominal_atomic_percent": {"Al": 21.55, "Ca": 2.65, "O": 62.19, "Si": 13.61}, "how_its_cells_were_made": "The learned potential PET-MAD-S 1.6 cooled 6 melts of about 102 atoms (starting temperature 3700 to 4100 K) at 82 to 91 K/ps, with its pressure corrected to DFT's, to 45% of their starting temperature, and then to 300 K in a few ps. VASP, in r²SCAN+rVV10 without spin, then relaxed each glass's atoms and volume at 0 K. Springs kept the hot anions from pairing. So fast a quench leaves more disorder than a real glass has, and the composition may really crystallise or unmix.", "cell": "Number 5 of 6. One cell's values scatter about the glass's.", "atoms_in_the_cell": {"Al": 22, "Ca": 3, "O": 62, "Si": 13}, "structure": {"method": "A learned potential's quench, last relaxed in r²SCAN+rVV10 by our DFT code.", "cubic_cell_side_angstrom": 10.853, "positions_angstrom": {"Al": [[4.64, 7.12, 9.7], [9.05, 0.97, 4.4], [3.95, 6.88, 6.59], [2.09, 6.27, 0.64], [1.79, 1.16, 6.97], [10.5, 10.28, 8.02], [4.35, 1.85, 0.47], [4.61, 1.82, 7.75], [1.27, 2.78, 4.15], [1.34, 3.89, 7.07], [6.82, 4.46, 1.54], [6.34, 0.6, 5.47], [7.76, 8.32, 9.04], [5.62, 5.86, 4.0], [9.65, 5.67, 7.31], [10.52, 9.16, 4.58], [8.46, 9.29, 6.17], [8.05, 0.28, 10.16], [5.02, 7.27, 1.77], [9.93, 10.47, 1.65], [4.28, 3.96, 5.43], [9.84, 3.88, 5.26]], "Ca": [[8.68, 1.86, 7.58], [2.81, 9.4, 8.1], [6.38, 0.08, 2.34]], "O": [[1.99, 5.34, 6.39], [10.28, 2.21, 4.55], [8.95, 8.25, 4.73], [7.54, 1.93, 9.69], [4.45, 8.91, 9.68], [5.14, 0.25, 0.32], [1.0, 7.18, 10.52], [4.25, 3.29, 6.96], [5.92, 3.11, 0.67], [6.92, 9.72, 9.89], [5.74, 8.76, 1.19], [9.2, 5.66, 5.57], [9.74, 6.32, 3.12], [1.13, 9.47, 3.75], [7.31, 1.55, 3.94], [6.38, 4.31, 9.13], [0.38, 3.08, 10.76], [10.46, 9.04, 0.88], [2.49, 4.77, 10.71], [3.22, 0.78, 7.92], [8.5, 5.59, 8.54], [8.99, 10.73, 8.76], [3.71, 9.72, 4.05], [7.2, 6.44, 4.19], [2.56, 2.15, 0.19], [5.63, 5.63, 2.18], [1.52, 6.12, 2.32], [4.04, 6.54, 8.26], [1.89, 3.29, 8.56], [6.51, 6.97, 9.63], [10.24, 9.55, 6.35], [0.04, 6.84, 7.36], [3.24, 3.31, 4.11], [7.75, 5.19, 0.29], [8.2, 0.2, 5.8], [0.4, 4.49, 4.27], [1.62, 2.59, 5.94], [0.32, 0.73, 1.22], [4.86, 2.22, 9.53], [8.15, 3.3, 5.5], [6.24, 9.87, 4.51], [2.34, 1.02, 3.82], [9.3, 7.96, 9.71], [10.38, 4.02, 7.0], [9.62, 10.45, 3.46], [7.82, 3.84, 2.82], [2.0, 10.53, 6.01], [1.24, 2.92, 2.42], [0.67, 7.06, 4.75], [2.41, 7.82, 6.51], [5.81, 3.95, 4.4], [4.88, 8.3, 6.09], [3.86, 6.9, 0.49], [0.21, 1.02, 7.66], [4.42, 1.67, 2.24], [7.65, 8.41, 7.35], [4.95, 7.6, 3.52], [4.43, 5.72, 5.33], [8.34, 0.17, 1.02], [4.83, 1.31, 4.79], [6.13, 1.15, 7.12], [0.63, 9.34, 9.13]], "Si": [[2.27, 10.33, 4.45], [5.48, 9.63, 10.67], [4.96, 8.85, 4.61], [0.46, 5.96, 3.49], [1.0, 2.13, 1.09], [6.28, 2.91, 9.92], [7.24, 3.21, 4.17], [7.36, 5.52, 9.63], [8.73, 6.66, 4.37], [10.77, 8.35, 10.3], [1.85, 3.46, 10.12], [1.23, 6.77, 6.29], [3.8, 1.82, 3.7]]}}, "density": {"method": "The volume that VASP's r²SCAN+rVV10 gave after the learned potential's quench.", "known_error": "It was 4% from the measured density (root mean square) in 45 oxide glasses and dense films.", "g_per_cm3": 2.69}, "thermal_conductivity": {"method": "Calculated by the harmonic theory of Allen and Feldman, in r²SCAN+rVV10 without spin, by our plane-wave PAW DFT code. That relaxed the cell's atoms again at its volume, to 0.003 eV/Å, and found its force constants by perturbation theory, at 500 eV and Γ. They were interpolated to 4×4×4 wavevectors, with the long-ranged forces of the Born charges. A mode's diffusivity sums its couplings to the others by the heat flux, and we gave that sum's delta function a Gaussian's standard deviation of 1.4 meV, which is four spacings of the lower half of the modes. The modes have Bose–Einstein statistics, and the structure is frozen at every temperature. Anharmonicity, the long free paths of sound waves, any electrons' heat and a film's interfaces are left out.", "known_error": "It usually reads low, and it failed its check on films. For about 55 bulk oxide glasses at room temperature, it gave a median 0.8 of the measured value, and 0.65 to 1.1 for eight in ten. About a quarter of those were measured as diffusivities, which we multiplied by our own heat capacities. For 19 oxide and nitride films the median was 0.8 too, but that range was 0.5 to 1.6, and it predicted the changes between one laboratory's films no better than assuming none. In–Zn and In–Ga–Zn oxides read 0.45 to 0.75, and no oxide of Hf or Zr could be checked. Other temperatures are nearly unchecked, and the cold values can be much lower still, as Si₃N₄'s was at 100 K.", "at_300_k_w_per_m_k": 1.08, "along_x_y_and_z_at_300_k_w_per_m_k": [1.06, 1.11, 1.08], "by_temperature_w_per_m_k": {"100 K": 0.487, "150 K": 0.715, "200 K": 0.878, "250 K": 0.996, "300 K": 1.08, "400 K": 1.19, "500 K": 1.26, "600 K": 1.3}}, "dielectric_response": {"method": "Perturbation theory in r²SCAN+rVV10 by our DFT code, on a shifted 2×2×2 mesh, with the ions' part from the harmonic modes at Γ. One soft mode can dominate that part in a cell.", "known_error": "These weren't themselves checked against measurements. In 356 oxide cells both constants were a median 2% above those of a method in VASP, whose static constant erred by about 25% against measured oxides. That one was 1.6 to 1.8 times too high for five of nine films with much La or Zr, and only 0.4 to 0.6 of the four highest measured constants, those of Nb₂O₅, SrTa₂O₆, LaLuO₃ and a bismuth borate.", "electronic_dielectric_constant": 2.51, "static_dielectric_constant": 7.5, "mean_born_charges_e": {"Al": 2.71, "Ca": 2.38, "O": -1.72, "Si": 3.07}}, "run_times": ["r²SCAN+rVV10 relaxation, perturbation theory with a field and Allen–Feldman sums in our DFT code (100 atoms): 414 s on 16 vCPUs (AMD EPYC)."]}